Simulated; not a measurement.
{"formula": "RbKNiH6", "space_group": "P3m1", "property": "Bader charges", "method": {"name": "r²SCAN+rVV10, with Bader's analysis of the density", "program": "our DFT code", "known_error": "In our tests on over 100 crystals, our DFT code's and VASP's mean charges of an element differed by 0.01 e in the median, and by about 0.3 e at most, in perchlorates, where our DFT code's match a calculation with all the electrons."}, "notes": ["A Bader charge is not an oxidation state: in a salt it's usually smaller, and in an alloy it also counts how the atoms share the space.", "Our own script averages the atoms' charges, and gives any maximum of the density on a bond between two like atoms of a non-metal or metalloid to those atoms.", "The remaining notes are on the crystal's structure and ground state.", "The gap in r²SCAN+rVV10 is typically 20 to 30% too narrow, by our tests."], "caution": "The crystal's structure or ground state is in some doubt; see the notes after the results.", "values": {"mean_charges_e": {"Rb": 0.81, "K": 0.83, "Ni": 0.42, "H": -0.34}, "mean_basin_volumes_Å3": {"Rb": 27.4, "K": 21.7, "Ni": 11.8, "H": 10.3}}, "structure": {"cell": {"a": 5.408, "c": 4.835}, "sites": [["Rb", "1a", 0, 0, 0], ["K", "1b", "1/3", "2/3", 0.4311], ["Ni", "1c", "2/3", "1/3", 0.6712], ["H", "3d", 0.5366, 0.4634, 0.8513], ["H", "3d", 0.7983, 0.2017, 0.4938]], "relaxed_in": "r²SCAN+rVV10", "starting_structure": "a calculated one from the Alexandria database"}, "ground_state": {"method": "r²SCAN+rVV10", "program": "our DFT code", "energy_above_hull_meV_per_atom": 46, "magnetic_order": "none"}, "notes_on_the_results": {"notes": ["The remaining notes are on the crystal's structure and ground state.", "The crystal's strongest bonds, judged by their lengths, formed layers before its relaxation, and now form a three-dimensional network."]}, "run_times": {"this_property": ["Our DFT code, r²SCAN+rVV10 single point with Bader charges (9 atoms, 384 k-points): 19 s on 4 vCPUs (Intel Xeon)."]}}